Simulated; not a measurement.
{"formula": "La2NCl3", "space_group": "Ibam", "property": "refractive index and optical absorption", "method": {"name": "r²SCAN by independent particles, moved to HSE06's gap, without excitons, local fields, phonons or spin–orbit coupling", "program": "dft", "known_error": "In our tests on 54 crystals with direct gaps over 1.2 eV, it missed the refractive index measured below the gap by 3% on average, while Abbe numbers were about a quarter too high, and absorption near the edge was often only half the measured."}, "notes": ["r²SCAN misplaces the f levels of La, so the transitions from or to them are unreliable.", "The onsets rest on HSE06's gap, which is too narrow in such halides, and leave out excitons, which lower a real edge and so take back part of that error. In our tests on five, that gap lay from 1.5 eV under the measured edge of absorption to 0.3 above it.", "The remaining notes are on the crystal's structure and ground state.", "The gap of a halide in r²SCAN is typically 25 to 35% too narrow, by our tests."], "caution": "The crystal's structure or ground state is in some doubt; see the notes after the results.", "structure": {"cell": {"a": 6.946, "b": 13.829, "c": 6.171}, "sites": [["La", "8j", 0.177, 0.0937, 0], ["N", "4a", 0, 0, 0.25], ["Cl", "4b", 0.5, 0, 0.25], ["Cl", "8j", 0.1886, 0.8031, 0]], "relaxed_in": "r²SCAN", "starting_structure": "a calculated one from the Materials Project"}, "values": {"refractive_index_at_long_wavelengths": 2.02, "electronic_permittivity": 4.1, "refractive_index_at_589_nm": 2.08, "refractive_index_at_589_nm_by_polarisation": {"along a": 2.07, "along b": 2.07, "along c": 2.11}, "birefringence_at_long_wavelengths": 0.036, "birefringence_at_589_nm": 0.042, "abbe_number": 26, "onset_of_direct_absorption_at_1_per_μm_eV": 4.66, "onset_above_band_gap_eV": 0.19, "onset_of_direct_absorption_at_10_per_μm_eV": 4.89, "direct_absorption_at_589_nm_per_μm": 0, "efficiency_of_an_ideal_solar_cell_0.5_μm_thick_by_direct_absorption_percent": 0.0}, "ground_state": {"method": "r²SCAN", "program": "dft", "energy_above_hull_meV_per_atom": 0, "magnetic_order": "none"}, "notes_on_the_results": {"notes": ["Every transition is moved up by 0.70 eV, which makes the least direct gap 4.47 eV, as in HSE06. That is also its band gap.", "The transition across r²SCAN's least direct gap, at Γ, is forbidden or nearly so: its Kane energy 2|p|²/m is under 0.01 eV. The first transition at that point whose mean Kane energy is 1 eV or more lies 0.95 eV higher.", "Some polarisation reaches 1 per μm at 4.58 eV, and at 4.77 eV all of them do, a spread of 0.18 eV. By axis, it is first reached at 4.58 eV along a, 4.77 eV along b and 4.68 eV along c.", "Up to 11 eV, the mean ε₂, smoothed, has peaks of 5.1 at 5.4 eV and 6.6 at 8.4 eV.", "The remaining notes are on the crystal's structure and ground state.", "Learned potentials relaxed some other structures of this formula and put them higher, and DFT didn't calculate them, so one may still be lower."]}, "run_times": {"this_property": ["HSE06 single point with band energies (12 atoms, 16 k-points, bands at 5 k-points): 19 s on 16 vCPUs (AMD EPYC).", "r²SCAN single point with independent-particle optics, 2 runs (12 atoms, 72 k-points): 12 s (1 k-point for the optics, 76 empty bands) and 5.6 min (103 empty bands) on 4 vCPUs (AMD EPYC).", "Together these used 28 vCPU-minutes."]}}